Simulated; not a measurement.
{"step": "Al(acac)* → Al* + acac*", "abbreviations": {"acac": "acetylacetonate, C5H7O2"}, "face": "Al₃Sc(111)", "about": "Part of a network of reactions for the thermal atomic layer deposition of Al3Sc on itself. The slab was cut from the crystal at rev-vdW-DF2's lattice (a = 4.094 Å), and is 7.3 Å thick, with its lowest 50% of atoms held and Al and Sc outermost. In rev-vdW-DF2 it had the lowest surface energy of 9 endings of 5 low-index faces that aren't polar, each in its smallest cell, at chemical potentials midway between those of the film's equilibria with its two neighbouring solids. In rev-vdW-DF2's tests of this slab with Cl, CO and an adatom, a finer k-mesh than the energies' moved an energy of adsorption by up to 0.03 eV (2.3%), a wider cell (where the site was the same) by 0.04 eV (2.8%), and more held layers by 0.11 eV (7.6%), where the percentages are of those energies' mean size.", "method": "Plane-wave PAW DFT in our DFT code. rev-vdW-DF2 made the structures and vibrations, from starts that learned potentials proposed, and r²SCAN+rVV10, optB88-vdW and RPBE are single points on those structures. optB88-vdW is close kin to rev-vdW-DF2, so their agreement shows little, and RPBE has no dispersion, so it binds large fragments too weakly. A star marks what is adsorbed. Each fragment is alone in its cell on a clean face, where a film that grows is crowded and rough. Energies are electronic, with no zero-point energy unless they say so. The slab is Al48Sc16, with its lowest 32 atoms held, in a cell of 1.16 nm² by 25 Å, with a dipole correction. Its k-mesh is 2×2 shifted for structures and 3×3 shifted for energies, which are extrapolated from a Gaussian smearing of 0.2 eV. Each energy had a search for lower electronic states. rev-vdW-DF2's also tested for a magnet, and the other methods have spin only where it found one. Wavenumbers are with the slab held still, so by the reduced mass the stretch of a bond to one of its atoms is too low, by up to about half where that atom is much the lighter. Reactants and products are each at their lowest found, and apart, from runs that aren't among those timed here. Atoms count as bonded within 1.22 times the sum of their covalent radii plus 0.1 Å, and hollows of different stacking aren't told apart.", "search": "The learned potential PET-MAD began 32 scans, and refined the lowest. Another learned potential climbed from 32 copies of the lowest tops. DFT tried 3 of the lowest paths, and a lower one may exist. Moves between sites and conformers are taken to be faster than the step. One calculator jumped between all these structures, which is the likely cause of any warning on its trajectory's energy.", "known_errors": ["Against 15 barriers of small molecules on Ru, Rh, Ir and NiAl, derived from measurements (three are those of functionals that match molecular beams, one of them RPBE), the mean absolute error was 0.41 eV (46% of the mean size) in rev-vdW-DF2, 0.50 (55%) in r²SCAN+rVV10, 0.35 (39%) in optB88-vdW and 0.16 (18%) in RPBE. On average rev-vdW-DF2 put the 7 from the gas 0.56 eV (77%) too low, the 5 splittings on the surface 0.29 eV (31%) too low and the 3 recombinations 0.28 eV (22%) too high. In rev-vdW-DF2, 29 differences between them of over 0.2 eV (0.87 on average) were 58% off, and 86% had the right sign. So rev-vdW-DF2 missed our pass mark (0.2 eV and 25%, with differences under 50% off and 85% right in sign). RPBE met it. Trends between faces are barely tested. No measured case had a halogen, a precursor or a large ligand, or was on Mo or a silicide.", "In all 26 whole reactions that were checked against tabulated enthalpies (of metal halides, carbonyls and RuO₄), all four methods put the way from the gaseous precursor to the film too far uphill, by a mean 1.6 to 1.9 eV a molecule (47% to 57% of the mean size). Their spread doesn't show this error, and how it's shared among the steps is unknown.", "A random 162 steps were searched again on PET-MAD alone, about three times as hard and from another seed. In rev-vdW-DF2 its top was over 0.1 eV lower (about 14% of a typical barrier) in 24, and that much higher in 11. Only 10 of the lower ones were converged saddles that lead to the products, and those were at most 0.5 eV lower.", "As a test of the program alone, VASP made r²SCAN+rVV10 single points on the same structures for 1099 steps of smaller fragments without spin. Its barriers differed from our DFT code's by a mean 0.004 eV (0.6% of their mean size), and by at most 0.03."], "outcome": "The top is a saddle that was converged on DFT's forces, with a negative curvature along its mode. DFT relaxations from its two sides gave the structures before and after it. Those could stop at 0.05 eV/Å, so either may be a shelf and no true minimum. It's the highest point of a path of several stages, not all of which DFT followed.", "top_above_the_reactants_eV": {"rev-vdW-DF2": 0.76, "r²SCAN+rVV10": 1.05, "optB88-vdW": 0.73, "RPBE": 1.7, "range": "0.97 eV, 92% of their mean size (0.32 eV without RPBE)"}, "reaction_energy_eV": {"rev-vdW-DF2": -0.1, "r²SCAN+rVV10": -0.09, "optB88-vdW": -0.13, "RPBE": 0.4, "range": "0.53 eV, 294% of their mean size (0.04 eV without RPBE)", "signs": "differ, but only by RPBE's"}, "rates": {"about": "By transition-state theory, at kT/h over the highest in free energy of the top and the two sides, with no tunnelling, diffusion or count of equivalent paths. Where two fragments meet, a constant is per site, and is to be multiplied by both coverages. The adsorbate's atoms vibrate harmonically on a rigid slab, with imaginary modes and those under 50 cm⁻¹ raised to that, which understates the entropy of what is loosely bound.", "°C": [200, 300, 400], "forward": {"rev-vdW-DF2_zero_point_change_to_the_top_eV": -0.06, "rev-vdW-DF2_prefactor_over_the_top_at_300_°C_per_s": "2.6e+11", "log10_rate_constant_per_s": {"rev-vdW-DF2": [4.0, 5.3, 6.2], "r²SCAN+rVV10": [0.9, 2.7, 4.1], "optB88-vdW": [4.3, 5.6, 6.5], "RPBE": [-6.0, -3.0, -0.8], "range": [10.3, 8.6, 7.3], "range_without_RPBE": [3.4, 2.9, 2.4]}}, "backward": {"rev-vdW-DF2_zero_point_change_to_the_top_eV": -0.04, "rev-vdW-DF2_prefactor_over_the_top_at_300_°C_per_s": "6.4e+11", "log10_rate_constant_per_s": {"rev-vdW-DF2": [3.0, 4.6, 5.6], "r²SCAN+rVV10": [0.0, 2.1, 3.5], "optB88-vdW": [3.1, 4.6, 5.7], "RPBE": [-1.6, 0.7, 2.4], "range": [4.7, 3.9, 3.3], "range_without_RPBE": [3.1, 2.5, 2.2]}}}, "in_rev-vdW-DF2": {"apart": {"Al(acac)*": "Al to 2 Al and 1 Sc; O to 1 Sc", "Al*": "Al to 3 Al", "acac*": "O to 1 Al and 1 Sc (×2)"}, "along_the_path": {"before": {"eV_against_the_top_on_the_structures_mesh": -0.06, "parting_Al1–C8_Å": 2.44, "bonded": "Al to 2 Al and 1 Sc; C to 1 Al and 1 Sc; O to 1 Al and 1 Sc (×2)"}, "top": {"eV_against_the_top_on_the_structures_mesh": 0.0, "parting_Al1–C8_Å": 3.24, "bonded": "Al to 2 Al and 1 Sc; C to 1 Sc; H to 1 Sc; C to 1 Al and 1 Sc; O to 1 Al and 1 Sc (×2)"}, "after": {"eV_against_the_top_on_the_structures_mesh": -0.29, "parting_Al1–C8_Å": 4.41, "bonded": "Al to 3 Al; C to 1 Sc; H to 1 Sc; C to 1 Al and 1 Sc; O to 1 Al and 1 Sc (×2)"}}, "at_the_top": {"bonds_to_the_slab_Å": {"Al1–Sc(s)": [2.75], "Al1–Al(s)": [2.8, 3.12], "C2–Sc(s)": [2.74], "H3–Sc(s)": [2.27], "C6–Al(s)": [2.25], "C6–Sc(s)": [2.41], "O7–Al(s)": [1.85], "O7–Sc(s)": [2.19], "O15–Al(s)": [1.96], "O15–Sc(s)": [2.11]}, "own_bonds_Å": {"C2–C6": 1.53, "C6–O7": 1.46, "C6–C8": 1.5, "C8–C10": 1.35, "C10–C11": 1.49, "C10–O15": 1.36}, "bader_charge_e": -2.26, "bader_charges_e": {"Al1": 0.07, "C2": -0.02, "C6": -0.14, "O7": -1.32, "C8": -0.07, "C10": 0.5, "C11": 0.02, "O15": -1.38}, "work_function_eV": {"clean": 4.43, "with_it": 3.81}, "d_band_centre_of_the_bonded_atoms_when_clean_eV": 1.95, "largest_move_of_a_slab_atom_Å": 0.25, "wavenumbers_cm-1": "38i 76 98 113 147 147 172 188 206 213 262 284 293 355 396 432 501 546 556 607 766 793 917 940 987 1009 1018 1032 1141 1169 1271 1355 1365 1373 1411 1421 1461 1607 2742 2912 2921 2970 3015 3029 3035", "structure_Å": "Al1 0.00 0.00 2.12; C2 3.02 -4.39 2.64; H3 3.91 -4.78 2.08; H4 3.43 -3.82 3.49; H5 2.48 -5.27 3.00; C6 2.09 -3.49 1.82; O7 2.92 -2.37 1.36; C8 0.98 -3.03 2.72; H9 1.28 -2.52 3.64; C10 -0.30 -3.40 2.55; C11 -1.43 -3.17 3.50; H12 -1.10 -2.61 4.38; H13 -2.24 -2.63 3.00; H14 -1.84 -4.14 3.83; O15 -0.64 -4.06 1.42; Sc(s) 0.78 1.09 -0.28; Al(s) -2.10 1.04 0.06; Al(s) -0.69 -1.38 -0.22; Sc(s) 3.60 -3.94 -0.01; Al(s) 0.81 -4.17 0.10; Al(s) 2.16 -1.30 0.07; Sc(s) -2.09 -4.02 -0.11"}}, "run_times": ["a search for a fragment's poses with the learned potential PET-MAD (79 atoms): 710 s on 16 vCPUs (AMD EPYC).", "a search for a step's saddles with the learned potential PET-MAD (79 atoms): 2,372 s on 16 vCPUs (Intel Xeon).", "rev-vdW-DF2 search for a saddle and its ends in our DFT code, with the learned potential PET-MAD choosing the steps, 2 runs (79 atoms): 545 to 753 s each on 16 vCPUs (AMD EPYC, Intel Xeon).", "rev-vdW-DF2 relaxation of a slab in our DFT code (64 atoms): 17 s on 16 vCPUs (AMD EPYC).", "rev-vdW-DF2 single point on a slab in our DFT code, with a search for lower electronic states, 3 runs (64 to 79 atoms): 14 to 235 s each on 16 vCPUs (AMD EPYC).", "r²SCAN+rVV10 single point on a slab in our DFT code, with a search for lower electronic states, 2 runs (64 to 79 atoms): 59 to 123 s each on 16 vCPUs (AMD EPYC, Intel Xeon).", "optB88-vdW single point on a slab in our DFT code, with a search for lower electronic states, 2 runs (64 to 79 atoms): 23 to 33 s each on 16 vCPUs (AMD EPYC).", "RPBE single point on a slab in our DFT code, with a search for lower electronic states, 2 runs (64 to 79 atoms): 12 to 72 s each on 16 vCPUs (AMD EPYC).", "searches for saddles and their ends with a learned potential, and not DFT (79 atoms): 17 s on one shared H100.", "rev-vdW-DF2 force constants of an adsorbate by finite differences in our DFT code, 3 runs (79 atoms): 286 to 463 s each on 16 vCPUs (AMD EPYC, Intel Xeon)."]}